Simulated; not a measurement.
{"formula": "In2AlF9", "space_group": "P321", "property": "effective masses", "method": {"name": "r²SCAN without spin–orbit coupling or phonons, as the bare bands' conductivity masses, averaged over each edge's carriers at 300 K", "program": "The DFT code and BoltzTraP2 26.3.1", "known_error": "We have no test on bands as narrow as its holes', whose masses depend strongly on the functional, and whose real carriers often hop as small polarons, while in our tests the electrons' masses of 12 semiconductors were 8% off HSE06's."}, "notes": ["A carrier's mass is the harmonic mean over directions.", "The distance to the next band is the least at one k-point, among the states within 0.1 eV of the edge.", "The remaining notes are on the crystal's structure and ground state.", "The gap of a halide in r²SCAN is typically 25 to 35% too narrow, by our tests."], "values": {"electron_mass_mₑ": 0.53, "electron_masses_by_direction_mₑ": {"in the ab plane": 0.52, "along c": 0.55}, "electron_density_of_states_mass_mₑ": 0.53, "effective_density_of_conduction_states_at_300_K_per_cm3": 9.6e+18, "conduction_bottom_at": "Γ", "distance_to_the_next_conduction_band_eV": 3.14, "hole_mass_mₑ": 4.5, "hole_masses_by_direction_mₑ": {"in the ab plane": 4.3, "along c": 4.9}, "hole_density_of_states_mass_mₑ": 13, "effective_density_of_valence_states_at_300_K_per_cm3": 1.2e+21, "valence_top_at": "A", "distance_to_the_next_valence_band_eV": 0.0}, "structure": {"cell": {"a": 5.542, "c": 6.933}, "sites": [["In", "2d", "1/3", "2/3", 0.3164], ["Al", "1a", 0, 0, 0], ["F", "3f", 0.5434, 0, 0.5], ["F", "6g", 0.1501, 0.3089, 0.1491]], "relaxed_in": "r²SCAN", "starting_structure": "a calculated one, made by putting other elements into a structure from the Materials Project or the Crystallography Open Database and relaxing it with the learned potential PET-OMat"}, "ground_state": {"method": "r²SCAN", "program": "dft", "energy_above_hull_meV_per_atom": 27, "magnetic_order": "none"}, "notes_on_the_results": {"notes": ["Two bands meet at the valence top."]}, "run_times": {"this_property": ["r²SCAN single point with band energies (12 atoms, 4×4×4 k-mesh, bands at 38 k-points): 14 s on 4 vCPUs (AMD EPYC).", "r²SCAN single point with band energies, 4 runs (12 atoms, 4×4×4 k-mesh): from 12 s (bands at 233 k-points) to 14 s (bands at 320 k-points) on 16 vCPUs (AMD EPYC), summing to 51 s.", "BoltzTraP2, band interpolation and Boltzmann transport (12 atoms, 7 bands, 489 irreducible k-points): 6 s on 4 vCPUs (Intel Xeon).", "Together these used 15 vCPU-minutes."]}}